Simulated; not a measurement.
{"formula": "C12H12BrIO2", "space_group": "P-1", "property": "effective masses", "method": {"name": "r²SCAN+rVV10 without spin–orbit coupling or phonons, as the bare bands' conductivity masses, averaged over each edge's carriers at 300 K", "program": "The DFT code and BoltzTraP2 26.3.1"}, "notes": ["A carrier's mass is the harmonic mean over directions.", "The distance to the next band is the least at one k-point, among the states within 0.1 eV of the edge.", "Spin–orbit coupling on its heavy atoms can change the masses markedly.", "Coordinates of k are in the reciprocal axes of the conventional cell.", "The remaining notes are on the crystal's structure and ground state.", "In a crystal of molecules, the gap in r²SCAN+rVV10 was typically 35 to 45% narrower than by G₀W₀ in our tests.", "With spin–orbit coupling a gap in r²SCAN+rVV10 is usually too narrow, so it needn't be nearer the real one than the gap without."], "values": {"electron_mass_mₑ": 10, "electron_masses_by_direction_mₑ": {"at 12° from [1−1−1]": 5.4, "at 13° from the normal to the bc plane": 12, "at 15° from [01−1]": 30}, "electron_density_of_states_mass_mₑ": 9.4, "effective_density_of_conduction_states_at_300_K_per_cm3": 7.3e+20, "conduction_bottom_at": "near k = (0.17, 0.17, −0.44)", "distance_to_the_next_conduction_band_eV": 0.0, "hole_mass_mₑ": 9.3, "hole_masses_by_direction_mₑ": {"at 9° from [011]": 6.2, "at 22° from the normal to the bc plane": 10, "at 5° from [1−11]": 16}, "hole_density_of_states_mass_mₑ": 9.9, "effective_density_of_valence_states_at_300_K_per_cm3": 7.8e+20, "valence_top_at": "near k = (0.11, 0.54, −0.34)", "distance_to_the_next_valence_band_eV": 0.0}, "structure": {"cell": {"a": 7.779, "b": 8.811, "c": 10.703, "alpha": 104.25, "beta": 109.77, "gamma": 101.25}, "sites": [["C", "2i", 0.0063, 0.2395, 0.1877], ["C", "2i", 0.0181, 0.3095, 0.4288], ["C", "2i", 0.0412, 0.325, 0.6605], ["C", "2i", 0.0471, 0.8466, 0.3475], ["C", "2i", 0.0901, 0.2083, 0.0925], ["C", "2i", 0.1174, 0.2892, 0.3325], ["C", "2i", 0.2016, 0.4287, 0.8014], ["C", "2i", 0.2082, 0.8865, 0.3027], ["C", "2i", 0.2485, 0.9429, 0.4557], ["C", "2i", 0.2859, 0.2291, 0.1439], ["C", "2i", 0.3149, 0.3142, 0.3818], ["C", "2i", 0.4012, 0.2854, 0.2876], ["H", "2i", 0.0046, 0.167, 0.9801], ["H", "2i", 0.0559, 0.0862, 0.6782], ["H", "2i", 0.0696, 0.6154, 0.3688], ["H", "2i", 0.1465, 0.7781, 0.8495], ["H", "2i", 0.1467, 0.443, 0.8836], ["H", "2i", 0.2109, 0.9772, 0.2508], ["H", "2i", 0.2615, 0.5498, 0.799], ["H", "2i", 0.2831, 0.0735, 0.5086], ["H", "2i", 0.3146, 0.3708, 0.8277], ["H", "2i", 0.3212, 0.878, 0.5197], ["H", "2i", 0.4014, 0.3544, 0.4942], ["H", "2i", 0.446, 0.6968, 0.6751], ["O", "2i", 0.1263, 0.3125, 0.5571], ["O", "2i", 0.1443, 0.6811, 0.6066], ["I", "2i", 0.3194, 0.7043, 0.215], ["Br", "2i", 0.397, 0.1717, 0.0134]], "relaxed_in": "r²SCAN+rVV10", "starting_structure": "a measured one from the Crystallography Open Database"}, "ground_state": {"method": "r²SCAN+rVV10", "program": "dft", "energy_above_hull_meV_per_atom": 215, "magnetic_order": "none"}, "notes_on_the_results": {"on_the_method": {"known_error": "We have no test on crystals of molecules or on bands as narrow as its electrons' and holes', whose masses depend strongly on the functional, and whose real carriers often hop as small polarons."}}, "run_times": {"this_property": ["r²SCAN+rVV10 single point with band energies, 6 runs (56 atoms, 18 k-points): from 13 s (bands at 50 k-points) to 51 s (bands at 100 k-points) on 16 vCPUs, summing to 3.0 min.", "BoltzTraP2, band interpolation and Boltzmann transport (56 atoms, 8 bands, 401 irreducible k-points): 5 s on 4 vCPUs (Intel Xeon).", "Together these used 48 vCPU-minutes."]}}